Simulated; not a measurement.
{"formula": "Nb2VRu5", "space_group": "Pbam", "property": "Bader charges", "method": {"name": "r²SCAN, with Bader's analysis of the density", "program": "our DFT code", "known_error": "In our tests on over 100 crystals, our DFT code's and VASP's mean charges of an element differed by 0.01 e in the median, and by about 0.3 e at most, in perchlorates, where our DFT code's match a calculation with all the electrons."}, "notes": ["Sites are numbered by element in the order of the structure's list, and are given only where an element's atoms differ by 0.05 e or more.", "A Bader charge is not an oxidation state: in a salt it's usually smaller, and in an alloy it also counts how the atoms share the space.", "Our own script averages the atoms' charges, and gives any maximum of the density on a bond between two like atoms of a non-metal or metalloid to those atoms.", "Electrons between the atoms, as in an electride, count as an atom's unless the density has a maximum there."], "structure": {"cell": {"a": 5.342, "b": 10.343, "c": 4.228}, "sites": [["Nb", "4g", 0.1521, 0.3583, 0], ["V", "2b", 0, 0, 0.5], ["Ru", "2d", 0, 0.5, 0.5], ["Ru", "4g", 0.171, 0.1052, 0], ["Ru", "4h", 0.1206, 0.7682, 0.5]], "relaxed_in": "r²SCAN", "starting_structure": "a calculated one from the Alexandria database"}, "values": {"mean_charges_e": {"Nb": 1.32, "V": 1.15, "Ru": -0.76}, "charges_of_unlike_sites_e": {"Ru1": -0.77, "Ru2": -0.86, "Ru3": -0.65}, "mean_basin_volumes_Å3": {"Nb": 12.1, "V": 9.2, "Ru": 16.7}}, "ground_state": {"method": "r²SCAN", "program": "our DFT code", "energy_above_hull_meV_per_atom": 0, "magnetic_order": "none"}, "run_times": {"this_property": ["Our DFT code, r²SCAN single point with Bader charges (16 atoms, 378 k-points): 27 s on 16 vCPUs (AMD EPYC)."]}}